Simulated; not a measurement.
{"formula": "Mg8Au2In3", "space_group": "Cmmm", "property": "optical response and colour of a metal", "method": {"name": "r²SCAN", "program": "dft", "known_error": "In our tests on 21 metals, its reflectance near 633 nm missed the measured one by 4 percentage points in the median, but by 19 to 28 in copper, TiN and AuAl₂, and in an earlier test by 38 in VN."}, "notes": ["The spectrum is that of independent particles, without local fields or spin–orbit coupling. The free electrons' damping isn't calculated, but taken as 0.1 eV. The transitions between bands are smeared by 0.1 eV, and their lifetimes, which would smooth peaks and dips, are left out.", "A reflectance is a flat surface's at normal incidence, and the colour is that of its mirror reflection in daylight. They and ε are means over polarisations. The film is free-standing and has that mean ε, and the sunlight is AM1.5G. The sphere is far smaller than the wavelength, and a value for a range is a mean over photon energy. The dip is the lowest clear local minimum from 390 to 750 nm, and its place is only rough.", "The lowest plasmon is taken as the first energy at which ε₁ rises through zero with an ε₂ under 2, or under 5 if that zero is sharp. The strongest peak of energy loss can lie far higher. Over 8 eV ε₁ often grazes zero, so the plasmon can be many eV wide, and another zero could have counted. Its energy hasn't been tested against measurement."], "structure": {"cell": {"a": 9.168, "b": 14.512, "c": 4.498}, "sites": [["Mg", "4i", 0, 0.1302, 0], ["Mg", "4i", 0, 0.3461, 0], ["Mg", "8q", 0.2514, 0.1449, 0.5], ["Au", "4j", 0, 0.2416, 0.5], ["In", "2c", 0.5, 0, 0.5], ["In", "4g", 0.2572, 0, 0]], "relaxed_in": "r²SCAN", "starting_structure": "a calculated one from the Alexandria database"}, "values": {"unscreened_plasma_energy_of_free_electrons_eV": 5.32, "least_unscreened_plasma_energy_over_polarisations_eV": 4.78, "polarisation_of_plasmon_and_onset": "along c", "lowest_plasmon_eV": 10.42, "interband_onset_eV": null, "reflectance_percent": {"450 nm": 67, "550 nm": 70, "633 nm": 75, "650 nm": 75}, "permittivity_at_633_nm": {"ε1": -18, "ε2": 19}, "dip_in_reflectance": {"wavelength_nm": 490, "reflectance_percent": 62}, "interband_ε2": {"0.5 eV": 104, "0.75 eV": 60, "1 eV": 42, "1.25 eV": 34, "1.5 eV": 27, "2 eV": 17, "3 eV": 11, "5 eV": 1.9}, "plasmonic_quality_−ε1/ε2_at_633_nm": 0.99, "colour_CIELAB": {"L*": 87, "a*": 4, "b*": 3, "C*": 5}, "sunlight_absorbed_by_an_opaque_piece_percent": 26, "daylight_through_a_10_nm_film_percent": 26, "width_of_hyperbolic_range_eV": 0.0, "absorption_of_a_small_sphere_in_water_um2_per_um3": {"400 to 700 nm": 14, "700 to 1350 nm": 3.3}, "mean_interband_ε2_from_800_to_2500_nm": 48}, "ground_state": {"method": "r²SCAN", "program": "dft", "energy_above_hull_meV_per_atom": 41, "magnetic_order": "none"}, "notes_on_the_results": {"notes": ["The free electrons' plasma energy is 5.32 eV (5.3 along a, 4.8 along b and 5.8 along c). The plasmon is given for light polarised along c, where the crystal conducts best. With the transitions between bands, the lowest plasmon lies at 10.42 eV, where that polarisation's ε₁ rises through zero and ε₂, with the free electrons' part, is 0.51.", "Up to 8 eV, the mean ε₂ of the transitions between bands has a local peak of 16 at 2.7 eV. For light polarised along c, the ε₂ of the transitions between bands is already over 1 at 0.3 eV, the lowest energy that is looked at, so no onset is given. A clear window, in which it stays under 1 just above the plasmon, is looked for only where the plasmon lies under 5 eV.", "The absorption of a small sphere of it in water has no strong, clear peak between 0.5 and 5 eV, but rises to 268 μm² per μm³ by 5 eV. The sphere's plasmon needs ε₁ near −3.5 and a small ε₂."]}, "run_times": {"this_property": ["r²SCAN single point with independent-particle optics (13 atoms, 224 k-points, 112-point k-mesh for the optics, 165 bands, k·p interpolation between the k-points): 2.0 min on 4 vCPUs (AMD EPYC)."]}}